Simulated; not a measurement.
{"formula": "Ge", "space_group": "Fd-3m", "property": "a dopant's or impurity's charge states, levels and formation energy", "of": {"defect": "H on Ge's site"}, "series": ["Guests on Ge's site in Ge (Fd-3m)", "H on Ge's site in different crystals"], "results": {"r²SCAN": {"method": {"name": "r²SCAN supercell at one k-point, searched from several starting structures in PBEsol, corrected for its size, and set against HSE06's band edges, with the energies of the states that are stable or nearly so from a larger supercell of 128 atoms at four k-points", "program": "VASP 6.6.1 for the supercells and the alignment of the band edges, and our DFT code for the host's permittivities, gap in HSE06 and competing phases, with our own scripts for the search, the relaxations and the size correction", "known_error": "As it's run here, 16 levels of single donors were 0.12 eV from measured ones on average, or 39% of their mean depth. It gave no value for 4 more, which may be the harder ones. For impurities of all sorts it missed our pass mark in Ge, since it lacked over a fifth of the levels and it often mistook the change from one guest to another: 29 levels were 24% of the gap off on average, and mostly too high. The tests of the method as it's run here weren't blind: the calculation, and our rules for which values count, were refined after results on those cases had been seen, though nothing was fitted to them. With earlier builds and no larger supercell, a blind test missed our pass mark on 20 donors, whose depths were 0.15 eV from measured ones on average (75% of the mean depth). Formation energies were checked only for 8 interstitial 3d metals in Si, and were 0.43 eV (16%) from measured ones on average, and mostly too low.", "formation_energies": "They are VASP's, all lowered by 0.01 eV, which is our DFT code's difference from it on single points at a charge of −1, each with its own elements. That is because VASP's PAW files here are lighter."}, "values": {"host_band_gap_in_HSE06_eV": 0.76, "stable_charges": null, "transition_levels": [{"charges": "0/-1", "above_valence_band_eV": null, "below_conduction_band_eV": null}, {"charges": "-1/-2", "above_valence_band_eV": 0.43, "below_conduction_band_eV": 0.33}, {"charges": "-2/-3", "above_valence_band_eV": 0.66, "below_conduction_band_eV": 0.1}], "formation_energy_with_fermi_level_at_valence_band_top_eV": {"0": null, "-1": 3.49, "-2": 3.92, "-3": 4.58}, "formation_energy_with_fermi_level_in_mid_gap_eV": null, "growth_for_these_energies": {"favours_the_defect": "most", "chemical_potentials_from_elements_at_0_K_eV": {"H": -0.71, "Ge": 0.0}, "in_equilibrium_with": ["H₂ gas at 1000 K and 1 bar"]}, "unpaired_electrons": {"-1": 0, "-2": 1, "-3": 0}, "capture_of_a_carrier": {"check_of_the_relaxation_energy": {"method": "r²SCAN in VASP, on its own structures, corrected for each cell's size", "in_the_first_supercell_at_one_k_point_eV": 0.07, "in_128_atoms_with_four_k_points_eV": 0.03}, "charge_before": -2, "captures": "hole", "zero_phonon_line_eV": 0.43, "relaxation_energy_eV": 0.07, "mean_phonon_energy_meV": null, "huang_rhys_factor": null, "classical_barrier_to_nonradiative_capture_eV": null, "emission_peak_if_radiative_eV": 0.36, "emission_width_at_300_K_eV": 0.15}}, "bader_charges": {"method": "Bader's partition of r²SCAN's density in our DFT code, on VASP's structures and spins, in units of e. They are usually much smaller than formal charges.", "by_the_cell's_charge": {"−1": {"guest": -0.28, "atom_that_it_replaces": 0.0, "nearest_neighbours": [{"element": "Ge", "count": 1, "mean_charge": 0.23, "in_the_perfect_crystal": 0.0}]}, "−2": {"guest": -0.28, "atom_that_it_replaces": 0.0, "nearest_neighbours": [{"element": "Ge", "count": 1, "mean_charge": 0.21, "in_the_perfect_crystal": 0.0}]}, "−3": {"guest": -0.32, "atom_that_it_replaces": 0.0, "nearest_neighbours": [{"element": "Ge", "count": 1, "mean_charge": 0.22, "in_the_perfect_crystal": 0.0}]}}}, "second_code": {"method": "Our DFT code repeated the stable states in r²SCAN as single points on VASP's structures and spins, with its own PAW files and its own energies of the elements. It then searched each for a lower electronic state, with the spin free and the atoms held. The structures, the band edges, any change in a larger supercell and any hydrogen-like estimate are taken from the first calculation, so those aren't checked.", "levels_above_valence_band": {"(−1/−2)": {"VASP_eV": 0.43, "dft_eV": 0.42, "difference_as_percent_of_the_gap": -1.8}, "(−2/−3)": {"VASP_eV": 0.66, "dft_eV": 0.64, "difference_as_percent_of_the_gap": -2.4}}, "search_by_charge": {"−1": "It found no state more than 0.05 eV lower.", "−2": "It found no state more than 0.05 eV lower.", "−3": "It found no state more than 0.05 eV lower."}}, "g0w0": {"method": "Our DFT code ran G₀W₀ from r²SCAN, without spin–orbit coupling, on the host's own cell, with a k-mesh of 4×4×4, and on the defect's closed shells, with the supercell's 54 sites and one k-point. A closed shell's quasiparticle gives the level with the atoms held, and our own code corrects that for the cell's size, taking its charge as a point. VASP's energy of the relaxation that follows is added where an electron leaves, and subtracted where one arrives. A level that takes several electrons at once is the mean of its steps. These levels weren't converged in the cell's size or checked against measurements, and a d or f level can depend strongly on the functional from which G₀W₀ starts.", "host's_gap_eV": 0.74, "levels": {"(−1/−2)": {"r²SCAN's_level_as_percent_of_HSE06's_gap": 57, "G₀W₀'s_level_above_its_valence_band_eV": 0.56, "as_percent_of_its_gap": 75, "steps": [{"from_charge": -1, "to_charge": -2, "G₀W₀'s_level_with_the_atoms_held_eV": 0.9, "r²SCAN's_relaxation_energy_eV": 0.09, "change_in_a_larger_supercell_eV": -0.24}]}, "(−2/−3)": {"r²SCAN's_level_as_percent_of_HSE06's_gap": 87, "no_value_in_G₀W₀": "Some of the charge went to a band."}}}}, "HSE06": {"method": {"name": "HSE06 supercell at one k-point, with the atoms relaxed from where r²SCAN left them after a search in PBEsol, and corrected for its size, with r²SCAN's changes of energy in a larger supercell of 128 atoms at four k-points", "program": "Our DFT code, after the semilocal runs in VASP 6.6.1, with our own scripts for the search, the relaxations and the size correction", "known_error": "As it's run here, 19 levels of single donors were 0.10 eV from measured ones on average, or 32% of their mean depth. It gave no value for 1 more, which may be the harder ones. For impurities of all sorts it missed our pass mark in Ge, since it lacked over a fifth of the levels and it often mistook the change from one guest to another: 30 levels were 24% of the gap off on average, and mostly too high. The tests of the method as it's run here weren't blind: the calculation, and our rules for which values count, were refined after results on those cases had been seen, though nothing was fitted to them. With an earlier build of VASP, no larger supercell and the atoms held, a blind test missed our pass mark on 20 donors, whose depths were 0.13 eV from measured ones on average (59% of the mean depth)."}, "values": {"host_band_gap_eV": 0.76, "stable_charges": [0, -1, -2, -3], "transition_levels": [{"charges": "0/-1", "above_valence_band_eV": 0.15, "below_conduction_band_eV": 0.61, "doubt": "Its hole may be widely spread, which in so small a cell makes it too deep"}, {"charges": "-1/-2", "above_valence_band_eV": 0.38, "below_conduction_band_eV": 0.37}, {"charges": "-2/-3", "above_valence_band_eV": 0.58, "below_conduction_band_eV": 0.18}], "capture_of_a_carrier": {"check_of_the_relaxation_energy": {"method": "r²SCAN in VASP, on its own structures, corrected for each cell's size", "in_the_first_supercell_at_one_k_point_eV": 0.07, "in_128_atoms_with_four_k_points_eV": 0.03}, "charge_before": -2, "captures": "hole", "zero_phonon_line_eV": 0.38, "relaxation_energy_eV": 0.1, "mean_phonon_energy_meV": 27, "huang_rhys_factor": 3.6, "classical_barrier_to_nonradiative_capture_eV": 0.21, "emission_peak_if_radiative_eV": 0.29, "emission_width_at_300_K_eV": 0.18}}}, "DD-RSH-CAM": {"method": {"name": "DD-RSH-CAM supercell at one k-point, with the atoms relaxed from where r²SCAN left them after a search in PBEsol, and corrected for its size, with r²SCAN's changes of energy in a larger supercell of 128 atoms at four k-points", "program": "Our DFT code, after the semilocal runs in VASP 6.6.1, with our own scripts for the search, the relaxations and the size correction", "known_error": "As it's run here, 20 levels of single donors were 0.15 eV from measured ones on average, or 50% of their mean depth, and mostly too deep. For impurities of all sorts it missed our pass mark in Ge, since it lacked over a fifth of the levels and it often mistook the change from one guest to another: 30 levels were 23% of the gap off on average, and mostly too high. The tests of the method as it's run here weren't blind: the calculation, and our rules for which values count, were refined after results on those cases had been seen, though nothing was fitted to them. With an earlier build of VASP, no larger supercell and the atoms held, a blind test missed our pass mark on 17 donors, whose depths were 0.19 eV from measured ones on average (79% of the mean depth)."}, "values": {"host_band_gap_eV": 0.71, "stable_charges": [0, -1, -2, -3], "transition_levels": [{"charges": "0/-1", "above_valence_band_eV": 0.03, "below_conduction_band_eV": 0.68, "doubt": "Its hole may be widely spread, which in so small a cell makes it too deep"}, {"charges": "-1/-2", "above_valence_band_eV": 0.37, "below_conduction_band_eV": 0.34}, {"charges": "-2/-3", "above_valence_band_eV": 0.53, "below_conduction_band_eV": 0.18}]}}}, "formation_energy_from_the_elements_in_mid_gap": {"about": "The guest comes from its element at 0 K, and any atom that it replaces returns to its own, so no compound limits their chemical potentials. The Fermi level is in the middle of HSE06's gap, and each method has its own lowest charge there. The elements have r²SCAN's structures and magnetic orders in each method, but for weak moments and moves worth under 0.05 eV, and any change that r²SCAN found in a larger supercell is added in each. Unless it's noted otherwise, the r²SCAN and rev-vdW-DF2 values are VASP's, shifted by our DFT code's difference from it on single points in r²SCAN. The HSE06 value comes from the same code and supercells as its levels, with no dispersion forces. The rev-vdW-DF2 value comes from single points in VASP on r²SCAN's structures and spins, at each charge within 0.5 eV of the lowest in r²SCAN. HSE06's and rev-vdW-DF2's formation energies haven't been checked against measurements.", "r²SCAN": {"no_value": "It isn't settled in this method."}, "HSE06": {"program": "our DFT code", "charge": -1, "energy_eV": 2.64, "by_charge_with_fermi_level_at_valence_band_top_eV": {"0": 2.87, "−1": 3.02, "−2": 3.4, "−3": 3.98}}, "rev-vdW-DF2": {"no_value": "It isn't settled in this method."}}, "explaining_quantities": {"about": "These are for the first supercell, and the charges that came out stable, except those whose energy is only an estimate. Each functional relaxes from the last one's structure, and stops once it's predicted to gain under 8 meV more (16 in r²SCAN, after its first step), so distances may be a few hundredths of an Å off its own minimum, or still the last one's. One k-point can split bonds that should be equal, by as much as 6% for a soft centre in a narrow gap, and so a splitting of that size doesn't show a real distortion. A guest's move off its site may be false too. Orbitals are Kohn–Sham ones at the supercell's one k-point, which misses the band edges, and count from that functional's own valence-band top with no correction for the cell's charge, so they aren't transition levels. The nearest atoms needn't all be bonded.", "host_band_edges_on_r²SCAN's_structure_with_the_mean_potentials_aligned": {"r²SCAN": {"valence_band_top_eV": 0.0, "conduction_band_bottom_eV": 0.39}, "HSE06": {"valence_band_top_eV": -0.14, "conduction_band_bottom_eV": 0.62}}, "host_static_permittivity_in_r²SCAN_principal_values": [17.6, 17.6, 17.6], "r²SCAN": {"moments_and_shares": "within VASP's atomic spheres", "nearest_atoms_of_the_replaced_atom_Å": {"Ge": [2.45, 2.45, 2.46, 2.46]}, "by_charge": {"-1": {"is_settled": false, "nearest_atoms_Å": {"Ge": [1.59, 2.17, 2.9, 2.92]}, "guest_off_its_site_Å": 1.08, "largest_move_of_a_host_atom_Å": 0.58, "the_cell's_moment_μB": 0, "highest_filled_orbital": {"eV": -0.33, "percent_on_the_guest": 1}, "lowest_empty_orbital": {"eV": 0.42, "percent_on_the_guest": 0}}, "-2": {"is_settled": false, "nearest_atoms_Å": {"Ge": [1.58, 2.16, 2.83, 2.84]}, "guest_off_its_site_Å": 1.08, "largest_move_of_a_host_atom_Å": 0.59, "the_cell's_moment_μB": 1, "moment_on_the_guest_μB": 0.0, "highest_filled_orbital": {"eV": 0.24, "percent_on_the_guest": 0}, "lowest_empty_orbital": {"eV": 0.53, "percent_on_the_guest": 0}}, "-3": {"is_settled": false, "nearest_atoms_Å": {"Ge": [1.56, 2.38, 2.62, 2.82]}, "largest_move_of_a_host_atom_Å": 0.59, "the_cell's_moment_μB": 0, "highest_filled_orbital": {"eV": 0.06, "percent_on_the_guest": 1}, "lowest_empty_orbital": {"eV": 1.12, "percent_on_the_guest": 0}}}}, "HSE06": {"moments_and_shares": "Hirshfeld's and Voronoi's, in our DFT code", "nearest_atoms_of_the_replaced_atom_Å": {"Ge": [2.45, 2.45, 2.46, 2.46]}, "by_charge": {"0": {"nearest_atoms_Å": {"Ge": [1.56, 2.48, 2.99, 3.0]}, "guest_off_its_site_Å": 0.99, "largest_move_of_a_host_atom_Å": 0.34, "the_cell's_moment_μB": 1, "moment_on_the_guest_μB": 0.02, "highest_filled_orbital": {"eV": -0.2, "percent_on_the_guest": 5}, "lowest_empty_orbital": {"eV": 0.46, "percent_on_the_guest": 5}}, "-1": {"nearest_atoms_Å": {"Ge": [1.58, 2.21, 2.88, 2.9]}, "guest_off_its_site_Å": 1.05, "largest_move_of_a_host_atom_Å": 0.55, "the_cell's_moment_μB": 0, "highest_filled_orbital": {"eV": -0.36, "percent_on_the_guest": 5}, "lowest_empty_orbital": {"eV": 0.65, "percent_on_the_guest": 2}}, "-2": {"nearest_atoms_Å": {"Ge": [1.58, 2.19, 2.8, 2.81]}, "guest_off_its_site_Å": 1.05, "largest_move_of_a_host_atom_Å": 0.56, "the_cell's_moment_μB": 1, "moment_on_the_guest_μB": 0.01, "highest_filled_orbital": {"eV": 0.18, "percent_on_the_guest": 2}, "lowest_empty_orbital": {"eV": 0.77, "percent_on_the_guest": 2}}, "-3": {"nearest_atoms_Å": {"Ge": [1.53, 2.38, 2.59, 2.78]}, "largest_move_of_a_host_atom_Å": 0.59, "the_cell's_moment_μB": 0, "highest_filled_orbital": {"eV": -0.02, "percent_on_the_guest": 2}, "lowest_empty_orbital": {"eV": 1.47, "percent_on_the_guest": 0}}}}, "DD-RSH-CAM": {"moments_and_shares": "Hirshfeld's and Voronoi's, in our DFT code", "nearest_atoms_of_the_replaced_atom_Å": {"Ge": [2.45, 2.45, 2.46, 2.46]}, "by_charge": {"0": {"nearest_atoms_Å": {"Ge": [1.57, 2.38, 2.9, 2.91]}, "guest_off_its_site_Å": 0.94, "largest_move_of_a_host_atom_Å": 0.41, "the_cell's_moment_μB": 1, "moment_on_the_guest_μB": 0.02, "highest_filled_orbital": {"eV": -0.29, "percent_on_the_guest": 5}, "lowest_empty_orbital": {"eV": 0.24, "percent_on_the_guest": 6}}, "-1": {"nearest_atoms_Å": {"Ge": [1.58, 2.15, 2.82, 2.84]}, "guest_off_its_site_Å": 1.02, "largest_move_of_a_host_atom_Å": 0.58, "the_cell's_moment_μB": 0, "highest_filled_orbital": {"eV": -0.42, "percent_on_the_guest": 5}, "lowest_empty_orbital": {"eV": 0.59, "percent_on_the_guest": 2}}, "-2": {"nearest_atoms_Å": {"Ge": [1.59, 2.14, 2.75, 2.76]}, "guest_off_its_site_Å": 1.03, "largest_move_of_a_host_atom_Å": 0.59, "the_cell's_moment_μB": 1, "moment_on_the_guest_μB": 0.01, "highest_filled_orbital": {"eV": 0.2, "percent_on_the_guest": 2}, "lowest_empty_orbital": {"eV": 0.67, "percent_on_the_guest": 2}}, "-3": {"nearest_atoms_Å": {"Ge": [1.56, 2.35, 2.56, 2.75]}, "largest_move_of_a_host_atom_Å": 0.61, "the_cell's_moment_μB": 0, "highest_filled_orbital": {"eV": 0.01, "percent_on_the_guest": 2}, "lowest_empty_orbital": {"eV": 1.33, "percent_on_the_guest": 1}}}}}, "structure": {"host": {"relaxed_in": "r²SCAN", "relaxed_by": "our DFT code", "origin_choice": 2, "cell": {"a": 5.676}, "sites": [["Ge", "8a", 0.125, 0.125, 0.125]], "starting_structure": "a measured one from the Crystallography Open Database"}, "defect_in_r²SCAN": {"supercell_vectors_Å": [[8.515, -8.515, 0.0], [8.515, 0.0, 8.515], [0.0, -8.515, 8.515]], "the_16_nearest_atoms_from_the_guest_by_charge_Å": {"-1, not settled": [["Ge", -1.04, -1.04, -0.59], ["Ge", 1.53, 1.54, -0.12], ["Ge", -0.82, 1.7, 2.2], ["Ge", 1.7, -0.83, 2.22], ["Ge", 0.38, -2.46, -1.99], ["Ge", -2.46, 0.39, -1.99], ["Ge", -2.41, -2.4, 0.91], ["Ge", 3.15, 0.48, -1.82], ["Ge", 0.46, 3.16, -1.82], ["Ge", 1.85, -0.98, -3.32], ["Ge", -0.99, 1.86, -3.32], ["Ge", 3.2, -2.37, 0.89], ["Ge", -2.38, 3.21, 0.9], ["Ge", 1.82, -3.82, -0.53], ["Ge", -3.83, 1.83, -0.53], ["Ge", 0.47, -2.37, 3.73]], "-2, not settled": [["Ge", -1.04, -1.03, -0.59], ["Ge", 1.51, 1.53, -0.12], ["Ge", -0.81, 1.69, 2.12], ["Ge", 1.69, -0.81, 2.14], ["Ge", 0.39, -2.45, -1.98], ["Ge", -2.46, 0.4, -1.98], ["Ge", -2.42, -2.4, 0.91], ["Ge", 3.15, 0.48, -1.8], ["Ge", 0.46, 3.17, -1.8], ["Ge", 1.85, -0.98, -3.32], ["Ge", -1.0, 1.87, -3.32], ["Ge", 3.21, -2.38, 0.92], ["Ge", -2.39, 3.23, 0.93], ["Ge", 1.83, -3.82, -0.53], ["Ge", -3.83, 1.85, -0.52], ["Ge", 0.5, -2.35, 3.71]], "-3, not settled": [["Ge", -0.92, 0.71, 1.04], ["Ge", 1.74, 0.09, -1.62], ["Ge", -0.39, -2.01, -1.64], ["Ge", 1.81, -2.06, 0.63], ["Ge", -2.3, 2.05, -0.44], ["Ge", 0.63, 2.01, 2.42], ["Ge", -2.22, -0.89, 2.39], ["Ge", 0.69, 1.82, -3.2], ["Ge", 3.36, 1.8, -0.58], ["Ge", -0.77, 3.34, -1.92], ["Ge", -2.1, -0.95, -3.21], ["Ge", 2.08, 3.32, 0.9], ["Ge", -3.59, 0.52, -1.91], ["Ge", 3.4, -0.99, 2.3], ["Ge", -2.07, -3.64, -0.59], ["Ge", 2.07, 0.5, 3.74]]}}}, "notes": {"on all the methods": ["Charges from +1 to −3 were calculated, in a supercell of 54 atoms whose images lie 12.0 Å apart. There, at one mean-value k-point, away from Γ, VASP relaxed 80 defect structures with PBEsol, and then, with r²SCAN, the best at each charge that the defect held. A relaxation stops, often at its first step in the second functional, once it is predicted to gain under 4 meV more in the first or 8 meV in the second (16 after its first step), and that gain is counted. One that runs out of steps may have up to 50 meV left. The size correction (after Kumagai and Oba) uses a static permittivity of 17.6. Across a direct gap of only 0.35 eV that permittivity may be too large, and so the correction too small. Of the structures in PBEsol, 60 began from random distortions, at charges of +1, 0, −1, −2 and −3, and 18 of these came to no usable end. Where PBEsol left other forms near the best there, the lowest few were relaxed in r²SCAN too. That stage found no clearly lower state that is counted. Since the first supercell's size can decide between close structures, three more of them, at charges of +1, −1 and −2, were relaxed in r²SCAN in a larger one too. No clearly lower state came of that.", "That near the conduction-band bottom, and at so high a charge, (−2/−3) may not lie in the gap at all, given the error of the correction for the cell's size.", "Only the nearest neighbours are listed, so longer bonds may be left out.", "Every value leaves out spin–orbit coupling, which in r²SCAN narrows the host's gap by 0.09 eV (26%).", "The host was relaxed with its symmetry kept. On a coarser k-mesh that both codes took, VASP's gap with the supercell's PAW files differs from our DFT code's in HSE06 by −0.033 eV (−4.3%), and in DD-RSH-CAM by −0.028 eV (−4.0%).", "DD-RSH-CAM's share of exact exchange comes from the electronic permittivity in r²SCAN, and wasn't made self-consistent. Fitted to the screening in the random-phase approximation on r²SCAN's bands, its inverse range is 1.20 Å⁻¹.", "On r²SCAN's lattice Ge's conduction-band bottom lies at Γ in r²SCAN, and in HSE06 the valleys at Γ and L are level to within 0.01 eV. A shallow donor's estimate takes the mass at Γ, which is much lighter, so it is too shallow.", "The search can still miss a lower structure. In 91 settled defects of a random sample, twelve further random starting structures at each charge that they held lowered the least energy at some Fermi level by over 0.1 eV in 11, in r²SCAN's first supercell. The median of those falls was 0.4 eV (17% of the gap), and the largest 1.9 eV. Counting unstable charges too, 27 of 424 states fell by over 0.1 eV. This record's values include no such further random structures.", "To scale any error here, 0.1 eV is 13% of this crystal's gap in HSE06. The tests and other runs of ours that the methods' notes cite mostly used earlier builds of the programs."], "on r²SCAN": ["Aligned by the mean electrostatic potential, HSE06's valence-band top lies 0.14 eV below r²SCAN's, and its conduction-band bottom 0.23 eV above r²SCAN's, whose gap is 0.39 eV with the supercell's settings. Unless it is said below, a deep level stays put while those edges move, so its depth changes by that edge's shift.", "With r²SCAN, VASP also relaxed the states that are stable or nearly so in a larger supercell, of 128 atoms whose images lie 16.1 Å apart, and corrected them likewise. That changed their energies by +0.39 eV at +1, +0.38 eV at 0, +0.42 eV at −1, +0.18 eV at −2 and +0.32 eV at −3. In that cell they and the perfect crystal were last relaxed with four k-points in place of one, which by itself changed their energies by up to 0.21 eV, except that a state with a trapped or a widely spread carrier kept one, and takes that change from a state without it. The results include those changes, while the structures and the relaxation that follows a capture are the first cell's. Any other charge takes the change of the nearest one that was repeated. Counting from the valence-band top, the first cell alone gave (0/−1) shallow, about 0.012 eV from the valence-band top by a hydrogen-like model; (−1/−3) at 0.60 eV. Not all of that is settled. A still larger cell might move (−1/−2), (−2/−3) and the formation energy by up to as much again, either way.", "At a charge of −1, it has 2 Ge at 1.59 to 2.17 Å, where Ge had 4 Ge at 2.46 Å (of which 2 Ge are now 2.91 Å away), and lies 1.1 Å off the site. At a charge of −2, with one unpaired electron and 37% of the atoms' spin on two Ge, it has 2 Ge at 1.58 to 2.16 Å, where Ge had 4 Ge at 2.46 Å (of which 2 Ge are now 2.84 Å away), and lies 1.1 Å off the site. At a charge of −3, it has 3 Ge at 1.56 to 2.62 Å, where Ge had 4 Ge at 2.46 Å (of which 1 Ge is now 2.82 Å away), and lies 1.2 Å off the site.", "At a charge of −2 the defect can capture a hole from the valence-band top, which frees 0.43 eV. The atoms then move, by 1.5 amu^½ Å in mass-weighted distance, and give 0.07 eV to phonons, so the emission peaks at 0.36 eV. They relax too little within the cell for the phonons' energy to be told from noise, but by a classical estimate the band is 0.15 eV wide at half its height at 300 K. As it came, that energy is 27 meV, for a Huang–Rhys factor of 2.8, which is only for information. The two states' parabolas cross 0.43 eV up, which is the classical barrier to capture without light. Any error in HSE06's gap passes into these energies. With so little relaxation the barrier can't be told from noise either. In our tests of an earlier version of this method in GaN, emission peaks were 0.15 to 0.9 eV too low, or 4 to 26% of its gap.", "The charge +1 would be stable if its energy weren't taken to move with the valence-band top from r²SCAN to HSE06. In our runs HSE06 gave about two thirds of such defects a positive charge, so any level near that band may be wrong, and +1 may be stable. The hole at a charge of 0 may then be deep, so that charge's energy and levels aren't settled. That charge may be the lowest in mid-gap, so the energy there isn't settled.", "These numbers aren't settled, and are only for information. The charges that came out stable are 0, −1, −2 and −3. With the Fermi level at the valence-band top, the formation energy came out at 3.48 eV at a charge of 0. Counted from the valence-band top, the runs put the level (0/−1) at 0.01 eV. In mid-gap the formation energy came out at 3.11 eV.", "With the Fermi level at the valence-band top, the formation energy is 3.67 eV at a charge of +1. By these runs that charge is never stable, and in a larger cell the defect may not keep it.", "H₂ is taken as no richer than at 1000 K and 1 bar, and all else is at 0 K.", "The level (−2/−3) lies inside r²SCAN's own conduction band, and would leave the gap if it moved with that edge to HSE06's. The charge −2 is stable by only 0.11 eV, which is within this method's error, so it may not be stable at all.", "The chemical potentials rest on energies at 0 K in r²SCAN, by our DFT code, of the elements, the host and any competing phases, each relaxed within its symmetry and searched for lower magnetic states in small cells. Those phases were picked from lists of known and predicted crystals by earlier calculations and learned potentials' estimates, so one may have been missed. Unmeasured cells that seem to be only the host with a little of the guest weren't counted."], "on HSE06": ["Our DFT code then relaxed the perfect cell and five of the defect's structures in HSE06, on the same lattice. The perfect cell's atoms hardly moved. The valence-band top is the perfect cell's highest level, moved by HSE06's step from its k-point to the true top, and the gap of 0.8 eV is HSE06's by our DFT code.", "A carrier that is widely spread in r²SCAN isn't shown to be localised in the hybrid. In so small a cell such a hole's exchange with itself and the size correction tend to make its level too deep, and it may really be shallow.", "At each structure's end our DFT code searched for a lower electronic state, with the net spin free. The atoms were held in that search, so it can miss a state that is lower only once they have moved. For the states that count it found none more than 0.03 eV lower.", "With r²SCAN, VASP also relaxed the states that are stable or nearly so in a larger supercell, of 128 atoms whose images lie 16.1 Å apart, and corrected them likewise. That changed their energies by +0.39 eV at +1, +0.38 eV at 0, +0.42 eV at −1, +0.18 eV at −2 and +0.32 eV at −3. In that cell they and the perfect crystal were last relaxed with four k-points in place of one, which by itself changed their energies by up to 0.21 eV, except that a state with a trapped or a widely spread carrier kept one, and takes that change from a state without it. HSE06 wasn't run in that cell, and its energies at those charges are given the same changes. A still larger cell might move a level by up to as much again, either way. Any other charge takes the change of the nearest one that was repeated.", "As the Fermi level rises through the gap, the defect's charge goes from 0 to −1, then −2, then −3. (0/−1) lies 0.15 eV above the valence-band top and 0.61 eV below the conduction-band bottom. (−1/−2) lies 0.38 eV above the valence-band top and 0.37 eV below the conduction-band bottom. (−2/−3) lies 0.58 eV above the valence-band top and 0.18 eV below the conduction-band bottom. No positive state was found to be stable in the gap (though the crossing (+1/0) lies only 0.01 eV inside the valence band).", "Counting from the valence-band top, the study from r²SCAN's energies, in the same gap, has (0/−1) shallow, about 0.012 eV from the valence-band top by a hydrogen-like model; (−1/−2) at 0.43 eV; (−2/−3) at 0.66 eV. Not all of that study's levels are settled.", "At a charge of 0, with one unpaired electron and 53% of the atoms' spin on three Ge, it has 2 Ge at 1.56 to 2.48 Å, where Ge had 4 Ge at 2.46 Å (of which 2 Ge are now 3.00 Å away), and lies 1.0 Å off the site. At a charge of −1, it has 2 Ge at 1.58 to 2.21 Å, where Ge had 4 Ge at 2.46 Å (of which 2 Ge are now 2.89 Å away), and lies 1.1 Å off the site. At a charge of −2, with one unpaired electron and 38% of the atoms' spin on two Ge, it has 2 Ge at 1.58 to 2.19 Å, where Ge had 4 Ge at 2.46 Å (of which 2 Ge are now 2.80 Å away), and lies 1.1 Å off the site. At a charge of −3, it has 3 Ge at 1.53 to 2.59 Å, where Ge had 4 Ge at 2.46 Å (of which 1 Ge is now 2.78 Å away), and lies 1.2 Å off the site.", "The defect's own relaxation in HSE06 gained 0.01 eV at +1, 0.02 eV at 0, 0.03 eV at −1, 0.01 eV at −2 and 0.01 eV at −3.", "At a charge of −2 the defect can capture a hole from the valence-band top, which frees 0.38 eV. The atoms then move, by 1.7 amu^½ Å in mass-weighted distance, and give 0.10 eV to phonons, so the emission peaks at 0.29 eV. By the forces that set off that motion, the phonons' mean energy is 27 meV, and so the Huang–Rhys factor is 3.6. That makes the band 0.12 eV wide at half its height in the cold, and 0.18 eV at 300 K. The two states' parabolas cross 0.21 eV up, which is the classical barrier to capture without light. Any error in HSE06's gap passes into these energies. Stiff modes rule the phonons' mean energy, so the Huang–Rhys factor is a lower bound. This hybrid's light, as it's calculated here, wasn't checked against measurement.", "The charges −1 and −2 are stable by 0.12 eV at most, which is within this method's error, so they may not all be stable."], "on DD-RSH-CAM": ["Our DFT code then relaxed the perfect cell and five of the defect's structures in DD-RSH-CAM, on the same lattice. The perfect cell's atoms hardly moved. The valence-band top is the perfect cell's highest level, moved by DD-RSH-CAM's step from its k-point to the true top, and the gap of 0.7 eV is DD-RSH-CAM's by our DFT code. DD-RSH-CAM's share of exact exchange falls from 100% at short range to 6% at long range, which is the inverse of the crystal's electronic permittivity, and is half way between at 0.4 Å.", "A carrier that is widely spread in r²SCAN isn't shown to be localised in the hybrid. In so small a cell such a hole's exchange with itself and the size correction tend to make its level too deep, and it may really be shallow.", "At each structure's end our DFT code searched for a lower electronic state, with the net spin free. The atoms were held in that search, so it can miss a state that is lower only once they have moved. For the states that count it found none more than 0.03 eV lower.", "With r²SCAN, VASP also relaxed the states that are stable or nearly so in a larger supercell, of 128 atoms whose images lie 16.1 Å apart, and corrected them likewise. That changed their energies by +0.39 eV at +1, +0.38 eV at 0, +0.42 eV at −1, +0.18 eV at −2 and +0.32 eV at −3. In that cell they and the perfect crystal were last relaxed with four k-points in place of one, which by itself changed their energies by up to 0.21 eV, except that a state with a trapped or a widely spread carrier kept one, and takes that change from a state without it. DD-RSH-CAM wasn't run in that cell, and its energies at those charges are given the same changes. A still larger cell might move a level by up to as much again, either way. Any other charge takes the change of the nearest one that was repeated.", "As the Fermi level rises through the gap, the defect's charge goes from 0 to −1, then −2, then −3. (0/−1) lies 0.03 eV above the valence-band top and 0.68 eV below the conduction-band bottom. (−1/−2) lies 0.37 eV above the valence-band top and 0.34 eV below the conduction-band bottom. (−2/−3) lies 0.53 eV above the valence-band top and 0.18 eV below the conduction-band bottom. No positive state was found to be stable in the gap (though the crossing (+1/0) lies only 0.10 eV inside the valence band).", "Counting from the valence-band top, the study from r²SCAN's energies, in HSE06's gap of 0.8 eV, has (0/−1) shallow, about 0.012 eV from the valence-band top by a hydrogen-like model; (−1/−2) at 0.43 eV; (−2/−3) at 0.66 eV. That puts (−1/−2) 0.33 eV and (−2/−3) 0.10 eV below HSE06's conduction-band bottom. Not all of that study's levels are settled.", "At a charge of 0, with one unpaired electron and 50% of the atoms' spin on three Ge, it has 2 Ge at 1.57 to 2.38 Å, where Ge had 4 Ge at 2.46 Å (of which 2 Ge are now 2.90 Å away), and lies 0.9 Å off the site. At a charge of −1, it has 2 Ge at 1.58 to 2.15 Å, where Ge had 4 Ge at 2.46 Å (of which 2 Ge are now 2.83 Å away), and lies 1.0 Å off the site. At a charge of −2, with one unpaired electron and 49% of the atoms' spin on four Ge, it has 2 Ge at 1.59 to 2.14 Å, where Ge had 4 Ge at 2.46 Å (of which 2 Ge are now 2.75 Å away), and lies 1.0 Å off the site. At a charge of −3, it has 3 Ge at 1.56 to 2.56 Å, where Ge had 4 Ge at 2.46 Å (of which 1 Ge is now 2.75 Å away), and lies 1.1 Å off the site.", "The defect's own relaxation in DD-RSH-CAM gained 0.01 eV at +1, 0.01 eV at 0, 0.02 eV at −1, 0.02 eV at −2 and 0.02 eV at −3.", "At a charge of −2 the defect can capture a hole from the valence-band top, which frees 0.37 eV. The atoms then move, by 1.7 amu^½ Å in mass-weighted distance, and give 0.09 eV to phonons, so the emission peaks at 0.28 eV. The two states' parabolas cross 0.23 eV up, which is the classical barrier to capture without light. Any error in DD-RSH-CAM's gap passes into these energies. With the atoms held, the captured hole's level lies near its band as the supercell's own run has that, which needn't be at the edge from which these energies count. So it may be mixed with that band's states, which would weaken the forces, and the phonons' energy, the Huang–Rhys factor and any emission's width aren't settled. This hybrid's light, as it's calculated here, wasn't checked against measurement.", "The charge −2 is stable by only 0.08 eV, which is within this method's error, so it may not be stable at all."]}, "run_times": ["HSE06 single point, with a search for lower states, in our DFT code (54 atoms): 16 s on one H100.", "HSE06 relaxation, with a search for lower states, in our DFT code, 5 runs (54 atoms): 14 to 34 s each on one H200.", "HSE06 band edges of the host in our DFT code (2 atoms): 9 s on 16 vCPUs (AMD EPYC).", "HSE06 relaxation, with a search for lower states, in our DFT code (54 atoms): 18 s on one H100.", "DD-RSH-CAM single point, with a search for lower states, in our DFT code (54 atoms): 25 s on one H100.", "DD-RSH-CAM relaxation, with a search for lower states, in our DFT code, 3 runs (54 atoms): 15 to 23 s each on one H100.", "DD-RSH-CAM band edges of the host in our DFT code (2 atoms): 11 s on 16 vCPUs (AMD EPYC).", "DD-RSH-CAM relaxation, with a search for lower states, in our DFT code, 3 runs (54 atoms): 21 to 42 s each on one H200.", "HSE06 single point, with a search for lower states, in our DFT code (54 atoms): 9 s on one H200.", "DD-RSH-CAM single point, with a search for lower states, in our DFT code (54 atoms): 19 s on one H200.", "HSE06 single point of a reference in our DFT code, 2 runs (2 atoms): 5 to 21 s each on 8 vCPUs (AMD EPYC).", "r²SCAN single point, with a search for lower states, in our DFT code, 4 runs (54 atoms): 70 to 130 s each on 8 vCPUs (AMD EPYC, Intel Xeon).", "r²SCAN single point of a reference in our DFT code, 2 runs (2 atoms): 3 to 4 s each on 8 vCPUs (AMD EPYC).", "G₀W₀ of the host in our DFT code (2 atoms): 10 s on 16 vCPUs (Intel Xeon).", "G₀W₀ of a doped supercell in our DFT code, 2 runs (54 atoms): 80 to 87 s each on 16 vCPUs (Intel Xeon)."]}